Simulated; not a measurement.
{"formula": "CuSb3(PO4)6", "space_group": "R3", "property": "magnetic ground state among collinear orders", "method": {"name": "r²SCAN", "program": "dft", "known_error": "On insulators without a U in our tests, it told rightly whether a magnet has a net moment or is an antiferromagnet in 124 of 135, missed measured ordered moments by 0.4 μB on average, and gave an order to 9 of 22 that really have none. Its competing phases and elements may have used any of our builds. Put on one zero, their energies agreed within 0.13 meV per atom in nine of ten, but about one magnetic run in fifty ended in another state."}, "notes": ["The moments are spins alone, and a site's is that within a sphere whose radius is about 0.4 of its atom's shortest bond.", "A label such as O4 counts that element's sites, in the structure's order.", "The values with spin–orbit coupling rest on a further run, with no atom moved and the spins started along c. All the others leave it out."], "caution": "Some of these results are doubtful; see the notes after them.", "structure": {"cell": {"a": 8.249, "c": 22.211}, "sites": [["Cu", "3a", 0, 0, 0.0042], ["Sb", "3a", 0, 0, 0.213], ["Sb", "3a", 0, 0, 0.498], ["Sb", "3a", 0, 0, 0.7059], ["P", "9b", 0.0036, 0.2839, 0.1026], ["P", "9b", 0.0052, 0.7126, 0.6065], ["O", "9b", 0.0849, 0.2223, 0.7563], ["O", "9b", 0.0005, 0.8019, 0.5456], ["O", "9b", -0.0335, 0.7989, 0.2668], ["O", "9b", 0.0887, 0.2221, 0.0544], ["O", "9b", 0.1439, 0.4616, 0.8309], ["O", "9b", 0.1963, 0.7526, 0.322], ["O", "9b", 0.1311, 0.4969, 0.1114], ["O", "9b", 0.2011, 0.7589, 0.6198]], "relaxed_in": "r²SCAN", "starting_structure": "a calculated one from the Materials Project"}, "values": {"magnetic_order": "ferromagnetic", "kind_of_order_is_decided_in_this_method": false, "net_moment_μB_per_formula_unit": 2.0, "magnetisation_T": 0.053, "site_moments_μB": {"Cu": 1.15, "O4": 0.1, "O8": 0.08}, "with_spin_orbit": {"sizes_of_spin_moments_μB": {"Cu": 1.15}, "net_spin_moment_μB_per_formula_unit": 2.0}, "without_it_on_the_same_k_points": {"sizes_of_spin_moments_μB": {"Cu": 1.15}, "net_spin_moment_μB_per_formula_unit": 2.0}, "list_of_orders": [{"order": "parallel spins", "energy_meV_per_magnetic_atom": 0}, {"order": "spins opposed in 2/3 of the Cu–Cu pairs at 8.25 Å and 1/3 at 8.80 Å", "energy_meV_per_magnetic_atom": 0.1}, {"order": "spins opposed in none of the Cu–Cu pairs at 8.25 Å and all at 8.80 Å", "energy_meV_per_magnetic_atom": 0.1}, {"order": "spins opposed in 2/3 of the Cu–Cu pairs at 8.25 Å and 2/3 at 8.80 Å", "energy_meV_per_magnetic_atom": 0.2}]}, "ground_state": {"method": "r²SCAN", "program": "dft", "energy_above_hull_meV_per_atom": 0}, "notes_on_the_results": {"notes": ["By their coarse meshes of k-points, the list's energies can be several meV off.", "The crystal's relaxation moved far from the starting structure.", "Learned potentials relaxed some other structures of this formula and put them higher, and DFT didn't calculate them, so one may still be lower.", "The magnetic order is undecided, since the lowest states are too close to rank with confidence. One of them has opposed spins and no net moment, and the values are for another. The spins lie 8.2 Å or more apart and hardly couple, so they would be paramagnetic at all but the lowest temperatures.", "This is the lowest state found from five collinear starts. The list's distances and energies, per Cu, are from rougher runs with fewer k-points, on the structure relaxed from parallel spins. With the full k-points, and relaxed only where that promised a gain, the best other state lies 0.1 meV per Cu higher. The list leaves out the state without moments, which lies at +1047.", "Without a U, the gap in r²SCAN of a compound with moments on an open d shell can be several times too narrow."]}}